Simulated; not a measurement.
{"formula": "CaMoO3", "space_group": "C2/c", "property": "magnetic ordering temperature, exchange couplings and magnons", "method": {"name": "r²SCAN+U (U = 2.7 eV on Mo) fit to collinear orders' energies, with a classical Monte Carlo", "program": "The DFT code and UppASD 6.0.2", "known_error": "On oxides and fluorides with a U it was mostly too low, and came within a quarter of the measured ordering temperature for 7 of 9 in our first test but only 1 of 11 in a second, where it gave 0.1 to 2 times the measured one, and it was far too high for a ferromagnetic iodide."}, "notes": ["These values belong to the calculated collinear order, which may well not be the real one, and another order would have others.", "The model leaves out anisotropy, which can hold a collinear order against a small gain.", "The Curie–Weiss temperature is much rougher than an ordering temperature, and can have the wrong sign where couplings compete.", "A coupling's neighbours are the number of such pairs that an atom of its first site has, on average.", "With a U the couplings and magnons may still be too strong. Classical spins order too low, which can hide that in the temperature.", "An element's sites are numbered as they come in the structure.", "The remaining notes are on the crystal's structure and ground state.", "The gap in r²SCAN+U may be too narrow, but a U on Mo or W can also open a gap in a crystal that is really a metal.", "r²SCAN+U can choose the wrong magnetic order, or give one to a crystal that really has none."], "caution": "Some of these results are doubtful; see the notes after them.", "structure": {"cell": {"a": 9.697, "b": 5.569, "c": 9.579, "beta": 109.68}, "sites": [["Ca", "8f", 0.1344, 0.2243, 0.6333], ["Mo", "4c", 0.25, 0.25, 0], ["Mo", "4e", 0, 0.2577, 0.25], ["O", "8f", 0.076, 0.2369, 0.0687], ["O", "8f", 0.1538, 0.4792, 0.8507], ["O", "8f", 0.1641, 0.0117, 0.3524]], "relaxed_in": "r²SCAN+U (U = 2.7 eV on Mo)", "starting_structure": "a calculated one from the Alexandria database"}, "values": {"neel_temperature_K": null, "mean_field_temperature_K": null, "curie_weiss_temperature_K": -127, "model_keeps_the_order": false, "magnon_bandwidth_meV": null, "mean_spins_with_what_they_induce_μB": {"Mo1": 1.0, "Mo2": 3.0}, "chief_couplings": [{"pair": "Mo1–Mo2", "distance_Å": 3.9, "neighbours": 2, "spins": "parallel", "J_meV": 14.7}, {"pair": "Mo1–Mo2", "distance_Å": 3.94, "neighbours": 2, "spins": "half opposed", "J_meV": -3.3}, {"pair": "Mo1–Mo2", "distance_Å": 3.96, "neighbours": 2, "spins": "opposed", "J_meV": -2.1}, {"pair": "Mo2–Mo2", "distance_Å": 5.5, "neighbours": 2, "spins": "half opposed", "J_meV": -4.7}, {"pair": "Mo2–Mo2", "distance_Å": 5.55, "neighbours": 2, "spins": "opposed", "J_meV": -6.3}, {"pair": "Mo2–Mo2", "distance_Å": 5.57, "neighbours": 2, "spins": "opposed", "J_meV": -9.3}, {"pair": "Mo2–Mo2", "distance_Å": 5.59, "neighbours": 4, "spins": "half opposed", "J_meV": -2.9}, {"pair": "Mo2–Mo2", "distance_Å": 7.8, "neighbours": 2, "spins": "parallel", "J_meV": 1.5}]}, "ground_state": {"method": "r²SCAN+U", "program": "dft", "energy_above_hull_meV_per_atom": 31, "magnetic_order": "antiferromagnetic"}, "notes_on_the_results": {"notes": ["The couplings are from the energies of collinear orders, with the relaxed crystal held. 24 runs were made, in cells of up to 40 atoms, of which 1 is left out, for moments that changed their sizes or directions. The k-meshes have 16 to 32 points. The order's distortion, which is averaged out of the structure, is left out of these runs too. It lowers the calculated order, so the model can understate that order's stability and its ordering temperature.", "They are fitted to E = −Σ J e·e over pairs of unit vectors, so a positive J favours parallel spins. There are 16 couplings, out to 7.8 Å, which take in those of longer bonds. Of the couplings, 8 are too small to tell from none, and taken as none. The fit has no separate term for 2 bonds within that reach. The fit misses the energies by 0.43 meV per spin, where those energies span 42 meV per spin. So large a misfit could hide weak couplings that matter, so the results are rough.", "All of one atom's couplings add up to: Mo1 +33.7, Mo2 +67.9 meV. In such a sum each counts as positive where it favours this order. In the model, parallel spins lie 28 meV per spin above this order, with the structure held.", "Cooled in UppASD, the model ends in a spiral or canted state, 1.2 meV per spin below this order. That gain is 4.7% of the cooled state's energy. In that state the Mo1–Mo2 pairs at 3.94 Å that are parallel in this order have a mean cosine of −0.33, and the Mo2–Mo2 pairs at 5.50 Å that are parallel in this order have a mean cosine of −0.51.", "In a classical Monte Carlo (UppASD) the cooled state orders at 123 K, against 222 K in mean field. Since that state isn't the collinear order that was calculated, neither of its temperatures is given as a value.", "With the same couplings, quantum spins that all had one S would have mean-field and Curie–Weiss temperatures (S + 1)/S times as large as these classical ones. But the model's moments differ in size, and if the real spins do too, no such factor holds.", "The remaining notes are on the crystal's structure and ground state.", "Started from a learned potential's guess instead, DFT relaxes the crystal into another form, with space group C2/c and 12.14 Å³ per atom, which is 4 meV per atom lower.", "The crystal lies 31 meV per atom above another structure of this formula, one from the Materials Project in space group P2_1/c.", "In its magnetic order, a distortion shifts atoms by up to 0.02 Å, which is averaged out in the structure that is given."]}, "run_times": {"this_property": ["r²SCAN+U single point, 24 runs (spin-polarised): from 10 s (20 atoms, 32 k-points) to 42 s (40 atoms, 16 k-points) on 16 vCPUs (AMD EPYC), summing to 9.9 min.", "UppASD, classical Heisenberg Monte Carlo temperature scan with the model's ground state (8 spins and 48 couplings per cell, supercells of some thousands of spins): 45 s on 16 vCPUs (Intel Xeon).", "Together these used 2.8 vCPU-hours."]}}